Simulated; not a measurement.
{"formula": "InGaSe2", "space_group": "I4/mcm", "property": "band gap", "method": {"name": "HSE06, without phonons or spin–orbit coupling, but for the values that name the coupling", "program": "dft", "known_error": "In our tests HSE06 closed several narrow gaps, of up to 0.3 eV, and an optical one of 0.75 eV. A zero can also be false where the real crystal has a lower symmetry."}, "notes": ["The calculation keeps the crystal's symmetry, so it could miss a gap that needs orbitals or charges to order, or atoms to pair.", "The change that spin–orbit coupling makes to the gap is from HSE06 made self-consistent with it.", "The remaining notes are on the crystal's structure and ground state.", "A crystal with this formula and space group has been made, but this one began from another, predicted structure, and needn't have the same arrangement of atoms."], "caution": "The crystal's structure or ground state is in some doubt; see the notes after the results.", "values": {"band_gap_eV": 0.0, "band_gap_with_spin_orbit_eV": 0.0}, "structure": {"cell": {"a": 8.15, "c": 6.045}, "sites": [["In", "4c", 0, 0, 0], ["Ga", "4b", 0, 0.5, 0.25], ["Se", "8h", 0.163, 0.663, 0]], "relaxed_in": "r²SCAN+rVV10", "starting_structure": "a calculated one from the Alexandria database"}, "ground_state": {"method": "r²SCAN+rVV10", "program": "dft", "energy_above_hull_meV_per_atom": 38, "band_gap_eV": 0.0, "magnetic_order": "none"}, "notes_on_the_results": {"notes": ["The valence and conduction bands overlap, by at least 0.55 eV.", "With the coupling, the valence and conduction bands overlap, by at least 0.55 eV.", "The remaining notes are on the crystal's structure and ground state.", "Learned potentials relaxed some other structures of this formula and put them higher, and DFT didn't calculate them, so one may still be lower."]}, "run_times": {"this_property": ["HSE06 single point with band energies (8 atoms, 5×5×5 k-mesh, bands at 6 k-points): 27 s on 16 vCPUs (AMD EPYC).", "r²SCAN+SOC single point with band energies (8 atoms, 160 k-points, with a search for the band edges over many further k-points): 17 s on 16 vCPUs (AMD EPYC).", "HSE06+SOC single point with band energies (8 atoms, 5×5×5 k-mesh, bands at 4 k-points): 2.6 min on 32 vCPUs (AMD EPYC).", "r²SCAN single point, 2 runs (8 atoms): 5 s (45 k-points) and 14 s (8×8×8 k-mesh) on 4 vCPUs (AMD EPYC).", "r²SCAN single point with band energies, 2 runs (8 atoms, 256 k-points): 10 s (bands at 146 k-points) and 13 s (bands at 353 k-points) on 16 vCPUs (AMD EPYC).", "r²SCAN single point with band energies, 2 runs (8 atoms, 256 k-points): 8 s (bands at 10 k-points) and 10 s (bands at 19 k-points) on 4 vCPUs (AMD EPYC).", "Together these used 1.7 vCPU-hours."]}}